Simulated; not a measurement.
{"formula": "Mn2NiGa", "space_group": "F-43m", "property": "magnetic ground state among collinear orders", "method": {"name": "r²SCAN", "program": "dft", "known_error": "On metals of V to Ni other than oxides and halides in our tests, it told rightly whether a magnet has a net moment or is an antiferromagnet in 82 of 96, made strong magnets' net moments 14% too large on average, and gave moments to 13 of 22 that have no magnetic order. Its competing phases and elements may have used any of our builds. Put on one zero, their energies agreed within 0.13 meV per atom in nine of ten, but about one magnetic run in fifty ended in another state."}, "notes": ["The moments are spins alone, and a site's is that within a sphere whose radius is about 0.4 of its atom's shortest bond.", "A label such as Mn1 counts that element's sites, in the structure's order.", "Moments that are too large can reverse the polarisation's sign, as they do in iron.", "In our tests r²SCAN made most magnetic metals' net moments too large, a few by over half. A weak moment can be several times too large, and even a large one may not be real.", "r²SCAN's large moments on Mn made several metals' volumes over 5% too large in our tests."], "caution": "Some of these results are doubtful; see the notes after them.", "values": {"magnetic_order": "ferrimagnetic", "kind_of_order_is_decided_in_this_method": true, "net_moment_μB_per_formula_unit": 0.42, "magnetisation_T": 0.095, "site_moments_μB": {"Mn1": -3.47, "Mn2": 3.69, "Ni": 0.14}, "spin_polarisation_at_fermi_level_percent": -2, "list_of_orders": [{"order": "the ground state's order (spins opposed in all of the Mn1–Mn2 pairs at 2.60 Å, none of the Mn1–Mn1 pairs at 4.24 Å and none of the Mn2–Mn2 pairs at 4.24 Å)", "energy_meV_per_magnetic_atom": -153}, {"order": "spins opposed in half of the Mn1–Mn2 pairs at 2.60 Å, 2/3 of the Mn1–Mn1 pairs at 4.24 Å and none of the Mn2–Mn2 pairs at 4.24 Å", "energy_meV_per_magnetic_atom": -73}, {"order": "spins opposed in 3/4 of the Mn1–Mn2 pairs at 2.60 Å, half of the Mn1–Mn1 pairs at 4.24 Å and half of the Mn2–Mn2 pairs at 4.24 Å", "energy_meV_per_magnetic_atom": -65}, {"order": "parallel spins", "energy_meV_per_magnetic_atom": 0}]}, "structure": {"cell": {"a": 5.916}, "sites": [["Mn", "4a", 0, 0, 0], ["Mn", "4c", 0.25, 0.25, 0.25], ["Ni", "4b", 0.5, 0.5, 0.5], ["Ga", "4d", 0.75, 0.75, 0.75]], "relaxed_in": "r²SCAN", "starting_structure": "a calculated one from the Alexandria database"}, "ground_state": {"method": "r²SCAN", "program": "dft", "energy_above_hull_meV_per_atom": 33}, "notes_on_the_results": {"notes": ["By their coarse meshes of k-points, the list's energies can be several meV off.", "The polarisation is averaged over about 0.1 eV, and is negative since it favours the minority spin.", "Another structure of this formula, one from the Materials Project in space group I-4m2, lies 7 meV per atom below the crystal.", "Spins are opposed in all of the Mn1–Mn2 pairs at 2.56 Å.", "This is the lowest state found from nine collinear starts. The list's distances and energies, per Mn, are from rougher runs with fewer k-points, on the structure relaxed from parallel spins. With the two compared states relaxed and with the full k-points, this state lies 170 meV per Mn below parallel spins. The list leaves out further states, from −56 up."]}}